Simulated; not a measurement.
{"formula": "Cu2Al2SeS3", "space_group": "C2", "property": "point defect", "of": {"defect": "Se vacancy"}, "method": {"name": "DD-RSH-CAM supercell at one k-point, with the atoms held where r²SCAN left them after a search in PBEsol, and corrected for its size", "program": "VASP 6.6.1, with our DFT code for the band gap and the permittivities, and pydefect 0.10.1 for the correction", "known_error": "Seven anion vacancies' levels were 0.2 eV from measured ones on average."}, "notes": ["Charges from +2 to −4 were calculated, in a supercell of 48 atoms whose images lie 10.0 Å apart. There, at one mean-value k-point, away from Γ, VASP relaxed 19 defect structures with PBEsol, and then, with r²SCAN, the best at each charge that the defect held. A relaxation stops, often at its first step in the second functional, once it is predicted to gain under 4 meV more in the first or 8 meV in the second, and that gain is counted. One that runs out of steps may have up to 50 meV left. The size correction (after Kumagai and Oba) uses a static permittivity of 8.1 to 8.4 by axis.", "Only the nearest neighbours are listed, so longer bonds may be left out.", "The remaining notes are on the crystal's structure and ground state.", "r²SCAN puts Cu's and Ag's filled d levels too high, so such a compound's gap is typically 0.6 to 1.1 eV too narrow, and can close."], "structure": {"cell": {"a": 11.871, "b": 5.365, "c": 5.369, "beta": 116.57}, "sites": [["Cu", "4c", 0.1321, 0, 0.8676], ["Al", "4c", 0.1274, 0.5205, 0.3839], ["Se", "2a", 0, 0.2625, 0], ["S", "2b", 0, 0.7578, 0.5], ["S", "4c", 0.2501, 0.2652, 0.7413]], "relaxed_in": "r²SCAN", "starting_structure": "a calculated one from the Open Quantum Materials Database"}, "values": {"host_band_gap_eV": 3.61, "stable_charges": [2, 0, -1, -2], "transition_levels": [{"charges": "+2/0", "above_valence_band_eV": 1.07, "below_conduction_band_eV": 2.54}, {"charges": "0/-1", "above_valence_band_eV": 2.44, "below_conduction_band_eV": 1.16}, {"charges": "-1/-2", "above_valence_band_eV": 3.11, "below_conduction_band_eV": 0.5}]}, "ground_state": {"method": "r²SCAN", "program": "our DFT code", "energy_above_hull_meV_per_atom": 5, "magnetic_order": "none"}, "notes_on_the_results": {"notes": ["VASP then ran DD-RSH-CAM on six of the defect's structures and on the perfect cell, with the atoms held. Those are the states that were stable in r²SCAN or might become so, and the hybrid hasn't tested any other charge. The valence-band top is the perfect cell's highest level, moved by r²SCAN's step from its k-point to the true top, and the gap of 3.6 eV is DD-RSH-CAM's by our DFT code. DD-RSH-CAM's share of exact exchange falls from 100% at short range to 16% at long range, which is the inverse of the crystal's electronic permittivity, and is half way between at 0.4 Å. In our tests DD-RSH-CAM gives Cu₂O its measured gap, but makes those of CuCl, CuBr and CuI 0.5 to 0.8 eV too wide.", "As the Fermi level rises through the gap, the defect's charge goes from +2 to 0, then −1, then −2. (+2/0) lies 1.07 eV above the valence-band top and 2.54 eV below the conduction-band bottom. It takes more than one electron at once (negative U), and there the charge +1 lies 1.00 eV higher. (0/−1) lies 2.44 eV above the valence-band top and 1.16 eV below the conduction-band bottom. (−1/−2) lies 3.11 eV above the valence-band top and 0.50 eV below the conduction-band bottom.", "Counting from the valence-band top, the study from r²SCAN's energies, in HSE06's gap of 2.8 eV, has (+2/0) at 0.70 eV; (0/−1) at 1.99 eV; (−1/−2) at 2.66 eV. That puts (+2/0) 2.15 eV, (0/−1) 0.86 eV and (−1/−2) 0.19 eV below HSE06's conduction-band bottom.", "At a charge of +2, one Al atom nearby moves 1.0 Å away from the site, and then has 3 S at 2.20 to 2.24 Å, while one other Al atom moves 1.0 Å away from the site. At a charge of 0, one Cu atom nearby moves 1.0 Å towards the site, and then has 1 Cu at 2.49 Å, 3 S at 2.50 to 2.72 Å and 2 Al at 2.80 to 2.82 Å, while one other Cu atom moves 1.0 Å towards the site. At a charge of −1, with one unpaired electron and 62% of the atoms' spin on two Al and two Cu, one Cu atom nearby moves 1.2 Å towards the site, and then has 1 Cu at 2.44 Å, 2 S at 2.50 to 2.68 Å and 2 Al at 2.52 to 2.82 Å, while one other Cu atom moves 1.2 Å towards the site. At a charge of −2, one Cu atom nearby moves 1.4 Å towards the site, and then has 2 Al at 2.34 to 2.78 Å, 1 Cu at 2.51 Å and 2 S at 2.64 to 2.74 Å, while one other Cu atom moves 1.1 Å towards the site."]}, "run_times": {"this_property": ["Our DFT code, r²SCAN DFPT permittivity and Born charges with their ground state (8 atoms, 96 k-points, further k-points of its own for the field's response): 26 s on 16 vCPUs (AMD EPYC).", "Our DFT code, RPA@r²SCAN dielectric matrix at one q-point with its ground state (8 atoms, 4 k-points, 638 empty bands, 150 eV screening cutoff): 16 s on 16 vCPUs (AMD EPYC).", "Our DFT code, DD-RSH-CAM single point (8 atoms, 60 k-points): 66 s on 16 vCPUs (AMD EPYC).", "Our DFT code, DD-RSH-CAM's screened stand-in single point with band energies (8 atoms, 60 k-points, bands at 2 k-points): 70 s on 16 vCPUs (AMD EPYC).", "Our DFT code, r²SCAN single point (8 atoms, 60 k-points): 7 s on 4 vCPUs (AMD EPYC).", "Our DFT code, HSE06 single point with band energies (8 atoms, 60 k-points, bands at 2 k-points): 55 s on 16 vCPUs (AMD EPYC).", "Our DFT code, r²SCAN single point with band energies (8 atoms, 128 k-points, bands at 4 k-points): 12 s on 4 vCPUs (AMD EPYC).", "Our DFT code, r²SCAN DFPT Γ-point phonons, permittivity and Born charges with their ground state (8 atoms, 96 k-points, further k-points of its own for the field's response): 36 s on 16 vCPUs (AMD EPYC).", "pydefect, finite-size charge corrections, 27 runs: 2 to 3 s each on 4 vCPUs, summing to 67 s.", "Its runs, timed or not, include those on the perfect crystal, and the semilocal search for the defect's structures."]}}